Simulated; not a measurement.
{"formula": "AgInTe2", "space_group": "I-42d", "property": "relaxed structure and ground state", "method": {"name": "vdW-DF2", "program": "VASP 6.6.1", "in_general": "The crystal is relaxed with density functional theory in VASP, a plane-wave PAW code, using vdW-DF2, a nonlocal van der Waals functional, with spin. DFT starts from a learned potential's guess (PET-MAD or PET-OMat) where that lies near the starting structure, and from the starting structure too where the guess goes far. A few collinear magnetic orders are tried wherever a moment survives, and the relaxation keeps the starting symmetry unless such an order lowers it. All this is at 0 K, for perfectly ordered crystals, without zero-point energy, spin–orbit coupling or a Hubbard U. VASP gives the energies, forces and stresses, and our own optimiser moves the atoms and the cell, with the stress corrected for the finite cutoff."}, "structure": {"cell": {"a": 6.791, "c": 13.386}, "sites": [["Ag", "4a", 0, 0, 0], ["In", "4b", 0, 0, 0.5], ["Te", "8d", 0.2473, 0.25, 0.125]], "relaxed_in": "vdW-DF2", "starting_structure": "a measured one from the Crystallography Open Database", "before_relaxation": {"space_group": "I-42d", "cell": {"a": 6.467, "c": 12.633}, "sites": [["Ag", "4a", 0, 0, 0], ["In", "4b", 0, 0, 0.5], ["Te", "8d", 0.2618, 0.25, 0.125]]}}, "values": {"volume_Å3_per_atom": 38.58, "density_g_per_cm3": 5.14, "formation_energy_eV_per_atom": -0.297, "band_gap_eV": 0.0, "magnetic_order": "none"}, "measured": ["Measured at an unlisted temperature: a = 6.467 Å and c = 12.633 Å (Kasiviswanathan et al., Journal of Materials Science Letters, 1986; COD 1509412). The relaxed volume is 16.8% larger. In the measured cell, the relaxed fractional coordinates put every atom within 0.10 Å of its measured place."], "notes_on_the_results": {"notes": ["Relaxed AgInTe₂: space group I-42d, 8 atoms in the primitive cell, 38.58 Å³ per atom, 5.14 g/cm³", "Neighbours: Ag has 4 Te at 2.92 Å [AgTe₄ tetrahedron]. In has 4 Te at 2.94 Å [InTe₄ tetrahedron]. Te has 2 Ag at 2.92 Å and 2 In at 2.94 Å.", "Formation energy: −0.297 eV per atom, from fcc Ag (space group Fm-3m), tetragonal In (space group I4/mmm) and trigonal Te (space group P3_121).", "Magnetism: no moments. No lower state came from starting with parallel spins.", "Band gap (vdW-DF2): none, or under 0.05 eV, as the valence and conduction bands touch or nearly do. They are at most 0.01 eV apart, and the search goes no further. The density of states at the Fermi level, averaged over about 0.1 eV, is under 0.02 per eV per atom."]}, "run_times": {"this_calculation": ["VASP, vdW-DF2 single point, 3 runs (8 atoms, light settings): from 37 s (75 k-points) to 73 s (75 k-points, spin-polarised) on 16 vCPUs, summing to 2.6 min.", "The learned potential PET-OMat, finite-difference Hessian to precondition DFT's relaxation, 2 runs (8 atoms): 9 s each on 4 vCPUs (Intel Xeon).", "VASP, vdW-DF2 relaxation, 2 runs (8 atoms): 4.0 min (75 k-points, 4 steps) and 4.5 min (147 k-points, 3 steps) on 16 vCPUs.", "VASP, vdW-DF2 single point with band energies (8 atoms, 147 k-points, bands at 223 k-points): 7.0 min on 16 vCPUs (AMD EPYC).", "Together these used 4.9 vCPU-hours."]}}